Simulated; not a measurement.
{"formula": "Ca(BF4)2", "space_group": "C2/c", "property": "electric field gradients and quadrupole couplings", "method": {"name": "r²SCAN", "program": "dft", "known_error": "In our tests on 74 crystals, 83 quadrupole couplings of various elements lay typically 10% from the measured ones, and within 25% four times in five, though small ones can be far off."}, "notes": ["The gradients are for atoms at rest. Vzz is the tensor's principal value of largest size. A coupling is the size of eQVzz/h, for the isotope's tabulated quadrupole moment Q (Stone, IAEA, INDC(NDS)-0833, 2021). A site's number counts its element's sites in the structure's order.", "The remaining notes are on the crystal's structure and ground state.", "The gap of a halide in r²SCAN is typically 25 to 35% too narrow, by our tests."], "caution": "The crystal's structure or ground state is in some doubt; see the notes after the results.", "structure": {"cell": {"a": 11.176, "b": 7.269, "c": 10.229, "beta": 125.52}, "sites": [["Ca", "4e", 0, 0.144, 0.25], ["B", "8f", 0.1959, 0.0769, 0.6029], ["F", "8f", 0.1171, 0.2389, 0.5256], ["F", "8f", 0.145, 0.003, 0.1864], ["F", "8f", 0.1712, 0.0408, 0.981], ["F", "8f", 0.1545, 0.3829, 0.2894]], "relaxed_in": "r²SCAN", "starting_structure": "a calculated one from the Alexandria database"}, "values": {"sites": {"Ca": {"Vzz_1e21_V_per_m2": -0.88, "asymmetry": 0.32, "isotope": "43Ca", "quadrupole_coupling_size_MHz": 0.865, "highest_NQR_line_MHz": 0.183}, "B": {"Vzz_1e21_V_per_m2": -0.076, "asymmetry": 0.45, "Vzz_axis": "at 21° to its shortest bond (to F)", "isotope": "11B", "quadrupole_coupling_size_MHz": 0.075, "highest_NQR_line_MHz": 0.039}, "F1": {"Vzz_1e21_V_per_m2": 13.6, "asymmetry": 0.16}, "F2": {"Vzz_1e21_V_per_m2": 15.9, "asymmetry": 0.01}, "F3": {"Vzz_1e21_V_per_m2": 13.9, "asymmetry": 0.18}, "F4": {"Vzz_1e21_V_per_m2": 15.2, "asymmetry": 0.11}}}, "ground_state": {"method": "r²SCAN", "program": "dft", "energy_above_hull_meV_per_atom": 34, "magnetic_order": "none"}, "notes_on_the_results": {"notes": ["By Löwdin's projections, B's p orbital along the axis of Vzz holds 0.51 electrons, and the two across it 0.51 each on average. These counts move charge from anions to cations, so they compare only between sites with like neighbours, and to about 0.03 electron. In our tests an imbalance of under 0.2 electron followed the gradient poorly.", "The remaining notes are on the crystal's structure and ground state.", "The crystal's relaxation moved far from the starting structure.", "The crystal lies 34 meV per atom above another structure of this formula, in space group Pbca."]}, "run_times": {"this_property": ["r²SCAN single point with electric field gradients (22 atoms, 120 k-points): 6 s on 16 vCPUs (AMD EPYC).", "r²SCAN single point (22 atoms, 120 k-points): 11 s on 16 vCPUs (AMD EPYC).", "Together these used 4.5 vCPU-minutes."]}}